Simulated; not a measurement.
{"defect": "a vacancy of Ga", "place": "3.4 Å into the GaN from interface 2, GaN(1-100) under SiO₂", "stack": "SiO₂ on GaN(1-100)", "series": ["the Ga vacancy in a stack of SiO₂ on GaN(1-100), by its depth at interface 2, GaN(1-100) under SiO₂"], "model": "The clean cell has 269 atoms and is 12.7 × 10.4 Å in the plane. It repeats 13 Å of GaN and 12 Å of amorphous SiO₂, with no vacuum. In the plane the GaN has r²SCAN's lattice constant (a = 3.184 Å). The film is one small, fully bonded network of about 2.2 g/cm³, which stands in for the glass. Each face has seven Ga–O and seven N–Si bonds to the film. The cell is one of 48 networks that were annealed by switching bonds under a model of springs, with four H atoms on chosen sorts of site. The learned potential PET-MAD relaxed the lowest, and r²SCAN chose among eight for a low energy, a clean gap, a small field in the channel and a usual density. The cell was aged until 47 anneals and pushes with PET-MAD proposed nothing that r²SCAN put 0.01 eV lower. r²SCAN then relaxed its atoms and its period. A real interface has many local structures, and this is only one.", "method": "Plane-wave PAW DFT in our DFT code, with waves that fade out about a cutoff of 510 eV and end at 561, the one k-point (¼, ¼, ¼) and 0.01 eV of Gaussian smearing. The meta-GGA r²SCAN and the screened hybrid HSE06 each relaxed all the atoms, at a fixed lattice. The learned potential PET-MAD, which knows no charge, relaxed 86 starts near this site and proposed 32 forms. Rough neutral single points, and then the relaxed states' orbitals, suggested which charges could be stable with the Fermi level between about -0.2 and 3.5 eV on HSE06's scale below. No charge past ±4 was tried, nor past ±2 in a cell that differs from the clean one only by an O atom or an added H. r²SCAN relaxed the likeliest forms, and some that were built by rule, with the charge +4, +3, +2, +1, 0, −1, −2 or −3. In each charge that it held, it also relaxed any new form among the lowest two that another learned potential found from those forms and 32 or more distortions. That search had two rounds, whose starts and forms are counted together, repeats included. The second had more and other distortions, and handed up to twice as many forms to r²SCAN. In the end each charge's Gaussian was moved across the layers from the defect's centre, by its fitted dipole over that charge and by 4 Å at most. The dipole was fitted again there, and that correction is the one used unless it gave a lower energy. The forms were then ranked again. HSE06 relaxed the lowest of them and further starts, with the charge +4, +3, +2, +1, 0, −1, −2 or −3. Each charge's lowest state was then solved again, in every functional, with a free spin and a search for lower electronic states. A charge counts only if it stays at the defect. Its periodic images are removed by this study's own solution of Komsa and Pasquarello's model, with a Gaussian charge and a fitted dipole between layers of calculated permittivity, lined up at the far atoms. As a check, HSE06 relaxed each state again in a cell of twice the area, without that search. A layer's band edges are calculated apart, in the same functional on a k-mesh, and lined up by the potential at its inner atoms. They are the bulk material's, and lack a thin layer's confinement, though a monolayer's are those of the lone sheet. A crystal's have r²SCAN's shift from spin–orbit coupling, which nothing else has, and a glass's lie in the tails of its bands. No energy has vibrations or temperature.", "known_errors": "Against 10 measured levels of dangling bonds at Si and SiC under SiO₂, HSE06 was 0.58 eV off on average (28% of the gap). That failed our check, as it did no better between like cases than predicting no change. On Si its +1/0 levels were on average 0.31 eV too low (28%), and its 0/−1 levels 0.13 eV too high (12%). On SiC those of a C adatom over a second-layer C, which may not be the measured centre, were 2.01 eV too high (62%). On the hollow site, which was tried afterwards, its +1/0 level was 0.43 eV too low (13%), and its 0/−1 level 0.92 eV too high (28%). Against 46 measured levels of main-group defects in bulk crystals, placed in the middle of such stacks' channels, HSE06 gave a value for 43, and was 0.13 eV off on average (7% of the gap). That missed our marks, but beat predicting no change between like cases. Against 24 measured levels of transition metals placed likewise, HSE06 was 0.18 eV off on average (13% of the gap). That passed our check. Against 9 measured levels in insulators, which are less surely assigned, HSE06 gave a value for 7, and was 0.54 eV off on average (8% of the insulator's calculated gap), mostly too low. That missed our marks, but beat predicting no change between like cases. Against 36 measured valence offsets at insulators, HSE06 was 0.73 eV off on average (36% of their size), mostly too low. That missed our marks, but beat predicting no change between like cases. HSE06's isotropic hyperfine couplings were a median of 22% from 9 measured ones. That missed our marks, but beat predicting no change between like cases. A 4×4 k-mesh moved r²SCAN's formation energies of seven defects by up to 0.03 eV (about 1%) in a stack on Si that is 12 Å wide, and a Si vacancy's by 0.18 eV (about 5%) in one of 11 Å. The search for forms had one round unless the method says two, and it can miss a lower one, above all in a glass. After one round, a harder search put some charge over 0.1 eV lower in r²SCAN in 18 of 70 random defects, by 0.55 eV on average (19% of those formation energies) and up to 1.3. After two, a third round did so in 8 of 50 others, by 0.47 eV on average (23% of those formation energies) and up to 1.0. A state with fewer than two unpaired electrons had our DFT code's light search for lower electronic states, and its standard one lowered none of 180 such states. In 139 defects, VASP's r²SCAN levels on the same structures differed by 0.02 eV on average (0.8% of the first layer's HSE06 gap).", "notes": ["In HSE06's charge +4, +3 and +2 a neighbouring N has moved into the vacant site and left its own, which makes another defect. So a level between such a charge and another joins two different defects.", "In charge +2 the atoms ended in different forms in HSE06 and r²SCAN, so part of their difference is one of structure.", "A cell of twice the area moves HSE06's energy of charge +4 by -0.30 eV, so the values aren't converged to better than that.", "HSE06's charge +1 has opposed spins, and is a broken-symmetry state.", "At a level outside the gap of GaN, one of the two charges would in time give its carrier to those bands. It stays at the defect here, since this thin cell's gap is wider or its own atoms hold it."], "conventions": "Edges, levels and orbitals count from each functional's own valence edge of GaN, where that layer comes nearest to the defect. A formation energy has the Fermi level there, and exchanges atoms with α-Ga. A solid element has its r²SCAN structure, a dense k-mesh, and no spin unless it's Cr, Mn, Fe, Co or Ni. A hybrid's energy for a metal is a doubtful zero, as the program often warned there of an unstable state, and its search lowered Co and Ni by 0.1 to 0.3 eV an atom. Atoms keep their numbers in the clean stack. The near atoms' places count from the defect's centre, with z across the layers. Each is at its periodic image nearest that, so a bond may cross the cell's edge. An IAO charge is an atom's charge in our DFT code's intrinsic atomic orbitals. A distortion includes any shift of whole layers against each other, which so small a cell can exaggerate.", "the_site_in_the_clean_stack_in_HSE06": {"atoms": [{"atom": "Ga33", "bonds_angstrom": ["N 1.946", "N 1.949", "N 1.951", "N 1.964"], "bond_angles_degrees": [106.7, 107.1, 109.6, 110.1, 111.3, 112.0], "iao_charge": 0.85}], "distances_between_its_neighbours_angstrom": [3.13, 3.15, 3.2, 3.21, 3.22, 3.23]}, "band_edges_eV": {"HSE06": {"GaN": {"valence": 0.0, "conduction": 3.21}, "amorphous SiO₂": {"valence": -1.27, "conduction": 6.2}}, "HISS": {"GaN": {"valence": 0.0, "conduction": 4.06}, "amorphous SiO₂": {"valence": -1.5, "conduction": 7.05}}, "TASK": {"GaN": {"valence": 0.0, "conduction": 3.11}, "amorphous SiO₂": {"valence": -1.08, "conduction": 7.41}}, "r²SCAN": {"GaN": {"valence": 0.0, "conduction": 2.36}, "amorphous SiO₂": {"valence": -0.99, "conduction": 5.37}}, "G₀W₀ from HSE06, in the bulk crystal, on HSE06's scale, with no like correction to the defect's levels": {"known_error": "G₀W₀'s edges aren't shown to be better than the hybrids'. It has no vertex terms or vibrations, its gap of Si is 1.41 eV, or 26% over the 1.12 measured at room temperature, and a start from r²SCAN made seven crystals' gaps 6 to 15% narrower.", "GaN": {"valence": -0.8, "conduction": 3.11}}}, "lowest held charges as the Fermi level rises through the gap of GaN": {"HSE06": ["+3", "0", "−1", "−2", "−3"], "HISS": ["+4", "+3", "+1", "0", "−1", "−2", "−3"], "TASK": ["+3", "0", "−1", "−2", "−3"], "r²SCAN": ["+3", "0", "−1", "−2", "−3"]}, "charge_transition_levels": [{"charges": "+4/+3", "eV": {"HSE06": -0.52, "HISS": 0.16, "TASK": -0.13}, "against GaN": {"under the valence edge": ["HSE06", "TASK"], "in the gap": ["HISS"]}, "in_HSE06": {"both_charges_can_be_the_lowest": true, "mass_weighted_distortion_angstrom_root_u": 15.2, "note": "The two charges differ in their bonds, so the distortion and any relaxation energy include that rebonding, which may have a barrier.", "from the edges of GaN, eV": {"over_valence": -0.52, "under_conduction": 3.73}, "from the edges of amorphous SiO₂, eV": {"over_valence": 0.75, "under_conduction": 6.72}, "at the fixed atoms of charge +4": {"vertical_level_eV": 0.9}, "eV in a cell of twice the area": -0.21}}, {"charges": "+3/+2", "eV": {"HSE06": 0.97, "HISS": 1.17, "TASK": 0.61, "r²SCAN": 0.34}, "against GaN": {"in the gap": ["HSE06", "HISS", "TASK", "r²SCAN"]}, "in_HSE06": {"both_charges_can_be_the_lowest": false, "mass_weighted_distortion_angstrom_root_u": 2.1, "from the edges of GaN, eV": {"over_valence": 0.97, "under_conduction": 2.24}, "from the edges of amorphous SiO₂, eV": {"over_valence": 2.24, "under_conduction": 5.23}, "at the fixed atoms of charge +3": {"vertical_level_eV": 1.8, "relaxation_energy_eV": 0.82}, "at the fixed atoms of charge +2": {"vertical_level_eV": 0.07, "relaxation_energy_eV": 0.91}, "eV in a cell of twice the area": 0.88}}, {"charges": "+3/0", "eV": {"HSE06": 0.92, "HISS": 1.03, "TASK": 0.13, "r²SCAN": 0.18}, "against GaN": {"in the gap": ["HSE06", "HISS", "TASK", "r²SCAN"]}, "in_HSE06": {"both_charges_can_be_the_lowest": true, "mass_weighted_distortion_angstrom_root_u": 15.5, "note": "The two charges differ in their bonds, so the distortion and any relaxation energy include that rebonding, which may have a barrier.", "from the edges of GaN, eV": {"over_valence": 0.92, "under_conduction": 2.29}, "from the edges of amorphous SiO₂, eV": {"over_valence": 2.19, "under_conduction": 5.28}, "eV in a cell of twice the area": 0.91}}, {"charges": "+2/+1", "eV": {"HSE06": 1.04, "HISS": 0.47, "TASK": -0.32, "r²SCAN": 0.14}, "against GaN": {"in the gap": ["HSE06", "HISS", "r²SCAN"], "under the valence edge": ["TASK"]}, "in_HSE06": {"both_charges_can_be_the_lowest": false, "mass_weighted_distortion_angstrom_root_u": 14.4, "note": "The two charges differ in their bonds, so the distortion and any relaxation energy include that rebonding, which may have a barrier.", "from the edges of GaN, eV": {"over_valence": 1.04, "under_conduction": 2.17}, "from the edges of amorphous SiO₂, eV": {"over_valence": 2.31, "under_conduction": 5.16}, "at the fixed atoms of charge +2": {"vertical_level_eV": 2.78, "relaxation_energy_eV": 1.74}, "eV in a cell of twice the area": 1.12}}, {"charges": "+1/0", "eV": {"HSE06": 0.75, "HISS": 1.45, "TASK": 0.1, "r²SCAN": 0.08}, "against GaN": {"in the gap": ["HSE06", "HISS", "TASK", "r²SCAN"]}, "in_HSE06": {"both_charges_can_be_the_lowest": false, "mass_weighted_distortion_angstrom_root_u": 1.8, "from the edges of GaN, eV": {"over_valence": 0.75, "under_conduction": 2.46}, "from the edges of amorphous SiO₂, eV": {"over_valence": 2.02, "under_conduction": 5.45}, "at the fixed atoms of charge +1": {"vertical_level_eV": 1.14, "relaxation_energy_eV": 0.4}, "at the fixed atoms of charge 0": {"vertical_level_eV": 0.35, "relaxation_energy_eV": 0.39}, "eV in a cell of twice the area": 0.74}}, {"charges": "0/−1", "eV": {"HSE06": 1.53, "HISS": 1.84, "TASK": 1.02, "r²SCAN": 1.06}, "against GaN": {"in the gap": ["HSE06", "HISS", "TASK", "r²SCAN"]}, "in_HSE06": {"both_charges_can_be_the_lowest": true, "mass_weighted_distortion_angstrom_root_u": 2.3, "from the edges of GaN, eV": {"over_valence": 1.53, "under_conduction": 1.68}, "from the edges of amorphous SiO₂, eV": {"over_valence": 2.8, "under_conduction": 4.67}, "at the fixed atoms of charge 0": {"vertical_level_eV": 2.02, "relaxation_energy_eV": 0.49}, "at the fixed atoms of charge −1": {"vertical_level_eV": 0.94, "relaxation_energy_eV": 0.59}, "eV in a cell of twice the area": 1.55}}, {"charges": "−1/−2", "eV": {"HSE06": 1.91, "HISS": 2.31, "TASK": 1.44, "r²SCAN": 1.47}, "against GaN": {"in the gap": ["HSE06", "HISS", "TASK", "r²SCAN"]}, "in_HSE06": {"both_charges_can_be_the_lowest": true, "mass_weighted_distortion_angstrom_root_u": 3.3, "from the edges of GaN, eV": {"over_valence": 1.91, "under_conduction": 1.3}, "from the edges of amorphous SiO₂, eV": {"over_valence": 3.18, "under_conduction": 4.29}, "at the fixed atoms of charge −1": {"vertical_level_eV": 2.59, "relaxation_energy_eV": 0.68}, "at the fixed atoms of charge −2": {"vertical_level_eV": 1.48, "relaxation_energy_eV": 0.43}, "eV in a cell of twice the area": 1.84}}, {"charges": "−2/−3", "eV": {"HSE06": 2.54, "HISS": 3.08, "TASK": 2.03, "r²SCAN": 2.02}, "against GaN": {"in the gap": ["HSE06", "HISS", "TASK", "r²SCAN"]}, "in_HSE06": {"both_charges_can_be_the_lowest": true, "mass_weighted_distortion_angstrom_root_u": 2.2, "from the edges of GaN, eV": {"over_valence": 2.54, "under_conduction": 0.67}, "from the edges of amorphous SiO₂, eV": {"over_valence": 3.81, "under_conduction": 3.66}, "at the fixed atoms of charge −2": {"vertical_level_eV": 3.39}, "at the fixed atoms of charge −3": {"vertical_level_eV": 1.89, "relaxation_energy_eV": 0.65}, "eV in a cell of twice the area": 2.52}}], "U = E(q+1) + E(q−1) − 2E(q), in eV, by q": {"+3": {"HSE06": 1.49, "HISS": 1.02, "TASK": 0.74}, "+2": {"HSE06": 0.07, "HISS": -0.7, "TASK": -0.93, "r²SCAN": -0.2}, "+1": {"HSE06": -0.29, "HISS": 0.98, "TASK": 0.42, "r²SCAN": -0.06}, "0": {"HSE06": 0.78, "HISS": 0.39, "TASK": 0.92, "r²SCAN": 0.99}, "−1": {"HSE06": 0.38, "HISS": 0.47, "TASK": 0.42, "r²SCAN": 0.41}, "−2": {"HSE06": 0.63, "HISS": 0.77, "TASK": 0.59, "r²SCAN": 0.55}}, "charge_states": [{"charge": "+4", "formation_energy_eV": {"HSE06": 5.61, "HISS": 4.92}, "in_HSE06": {"net_spin_moment_mu_B": 1, "atoms": [{"atom": "N18", "bonds_angstrom": {"N35": 1.095}, "iao_charge": 0.01, "iao_charge_in_the_clean_stack": -0.88}, {"atom": "N62", "bonds_angstrom": {"Ga42": 1.858, "Ga61": 1.883, "Ga74": 1.885}, "bond_angles_degrees": [110.0, 110.5, 110.9], "iao_charge": -0.91, "iao_charge_in_the_clean_stack": -0.86}, {"atom": "N50", "bonds_angstrom": {"Ga34": 1.919, "Ga49": 1.943, "Ga65": 1.947}, "bond_angles_degrees": [113.5, 116.1, 116.5], "iao_charge": -0.59, "iao_charge_in_the_clean_stack": -0.86}, {"atom": "N35", "bonds_angstrom": {"N18": 1.095}, "iao_charge": 0.12, "iao_charge_in_the_clean_stack": -0.85}, {"atom": "Ga1", "bonds_angstrom": {"O223": 1.752, "N23": 1.881, "N2": 1.904}, "bond_angles_degrees": [116.8, 117.6, 125.1], "iao_charge": 1.06, "iao_charge_in_the_clean_stack": 0.98}, {"atom": "Ga13", "bonds_angstrom": {"O248": 1.779, "N30": 1.9, "N14": 1.912}, "bond_angles_degrees": [111.5, 121.9, 125.3], "iao_charge": 1.03, "iao_charge_in_the_clean_stack": 0.96}, {"atom": "Ga17", "bonds_angstrom": {"N39": 1.888, "N4": 1.915, "N16": 1.92}, "bond_angles_degrees": [114.8, 117.2, 124.2], "iao_charge": 0.94, "iao_charge_in_the_clean_stack": 0.88}, {"atom": "Ga19", "bonds_angstrom": {"N2": 1.953, "O229": 1.961, "N20": 1.976, "N14": 2.078}, "bond_angles_degrees": [75.2, 86.5, 110.0, 119.6, 124.1, 136.3], "iao_charge": 0.98, "iao_charge_in_the_clean_stack": 0.89}], "distances_across_the_defect_angstrom": {"N18–N35": 1.1, "N62–N35": 2.6, "N50–N35": 2.8, "N18–N62": 3.08, "N18–N50": 3.08, "N62–N50": 3.37}, "new_bonds_angstrom": {"N18–N35": 1.1, "Ga19–O229": 1.96}, "broken_bonds_angstrom": {"Ga1–N18": 2.58, "Ga13–N18": 2.96, "Ga17–N18": 3.07, "Ga19–N35": 3.34, "N35–Ga51": 3.33, "N35–Ga63": 3.23}, "largest_move_of_a_host_atom_angstrom": {"within 5 Å": 1.38, "beyond": 0.54}, "hirshfeld_spins": {"N50": 0.75}, "hyperfine_couplings_MHz": [{"atom": "Ga34", "isotope": "Ga-69", "isotropic": -123.7, "principal_values": [-126.7, -124.7, -119.7]}, {"atom": "N50", "isotope": "N-14", "isotropic": 34.2, "principal_values": [-4.8, -4.6, 112.0]}, {"atom": "Ga49", "isotope": "Ga-69", "isotropic": -100.1, "principal_values": [-106.5, -101.9, -91.9]}, {"atom": "N84", "isotope": "N-14", "isotropic": 3.9, "principal_values": [1.2, 1.3, 9.1]}], "localised_orbitals": [{"eV": 0.69, "spin": "down", "filling": 0.0, "share_on_the_near_atoms": 0.83, "largest_shares": {"N50": 0.65}}, {"eV": 1.69, "spin": "up", "filling": 0.0, "share_on_the_near_atoms": 0.72, "largest_shares": {"N35": 0.28, "N18": 0.22, "Ga51": 0.07, "Ga17": 0.06}}, {"eV": 1.69, "spin": "down", "filling": 0.0, "share_on_the_near_atoms": 0.72, "largest_shares": {"N35": 0.27, "N18": 0.22, "Ga51": 0.06, "Ga17": 0.06}}], "included_correction_for_periodic_images_eV": 1.77, "near_atoms_angstrom": {"N35": [0.0, 0.66, -0.56], "N18": [0.16, 0.0, -1.42], "N62": [-1.56, -0.67, 1.04], "N50": [1.81, -0.69, 1.09], "Ga42": [-3.04, -0.02, 0.13], "Ga61": [-1.54, -2.55, 0.99], "Ga49": [1.59, -2.62, 0.97], "Ga74": [-1.56, -0.04, 2.83], "Ga34": [3.24, 0.07, 0.06], "N39": [0.04, -3.27, -0.07], "Ga65": [1.59, 0.0, 2.9], "Ga63": [-1.86, 2.68, 1.15], "Ga51": [1.94, 2.74, 1.18], "N30": [-3.06, -0.64, -1.72], "Ga17": [0.03, -3.02, -1.94], "N23": [3.22, -0.51, -1.8], "Ga1": [2.09, 0.2, -3.12], "Ga13": [-2.13, -0.11, -3.29], "N14": [-1.72, 1.76, -3.26], "N2": [1.74, 2.07, -3.08], "Ga19": [-0.01, 2.92, -3.02], "N4": [1.72, -3.11, -2.85], "N16": [-1.67, -3.32, -2.78], "O223": [1.62, -0.88, -4.42], "O248": [-1.44, -1.29, -4.43], "N20": [0.07, 4.56, -1.93], "O229": [-1.14, 3.94, -4.26]}}, "change of HSE06's formation energy in a cell of twice the area, eV": -0.3}, {"charge": "+3", "formation_energy_eV": {"HSE06": 5.1, "HISS": 5.08, "r²SCAN": 6.9}, "in_HSE06": {"net_spin_moment_mu_B": 0, "atoms": [{"atom": "N18", "bonds_angstrom": {"N35": 1.275, "N50": 1.393, "N62": 1.398}, "bond_angles_degrees": [119.3, 119.8, 120.1], "iao_charge": 0.42, "iao_charge_in_the_clean_stack": -0.88}, {"atom": "N62", "bonds_angstrom": {"N18": 1.398, "Ga74": 2.122, "Ga61": 2.141, "Ga42": 2.174}, "bond_angles_degrees": [97.9, 100.4, 100.9, 105.2, 123.1, 125.6], "iao_charge": -0.54, "iao_charge_in_the_clean_stack": -0.86}, {"atom": "N50", "bonds_angstrom": {"N18": 1.393, "Ga49": 2.113, "Ga65": 2.119, "Ga34": 2.229}, "bond_angles_degrees": [98.6, 100.2, 100.6, 104.9, 123.5, 125.2], "iao_charge": -0.53, "iao_charge_in_the_clean_stack": -0.86}, {"atom": "N35", "bonds_angstrom": {"N18": 1.275, "Ga63": 2.087, "Ga51": 2.107}, "bond_angles_degrees": [104.0, 119.6, 119.6], "iao_charge": -0.41, "iao_charge_in_the_clean_stack": -0.85}, {"atom": "Ga1", "bonds_angstrom": {"O223": 1.816, "N23": 1.972, "N2": 2.0}, "bond_angles_degrees": [103.0, 103.8, 109.6], "iao_charge": 0.76, "iao_charge_in_the_clean_stack": 0.98}, {"atom": "Ga13", "bonds_angstrom": {"O248": 1.824, "N14": 1.953, "N30": 1.972}, "bond_angles_degrees": [105.5, 110.1, 118.0], "iao_charge": 0.81, "iao_charge_in_the_clean_stack": 0.96}, {"atom": "Ga17", "bonds_angstrom": {"N4": 1.971, "N16": 2.004, "N39": 2.011}, "bond_angles_degrees": [103.3, 106.1, 115.6], "iao_charge": 0.67, "iao_charge_in_the_clean_stack": 0.88}, {"atom": "Ga19", "bonds_angstrom": {"N2": 1.922, "N20": 1.932, "N14": 2.003, "O229": 2.013}, "bond_angles_degrees": [76.5, 85.3, 113.4, 114.6, 125.7, 137.0], "iao_charge": 0.98, "iao_charge_in_the_clean_stack": 0.89}], "distances_across_the_defect_angstrom": {"N18–N35": 1.27, "N18–N50": 1.39, "N18–N62": 1.4, "N50–N35": 2.31, "N62–N35": 2.32, "N62–N50": 2.41}, "new_bonds_angstrom": {"N18–N35": 1.27, "N18–N50": 1.39, "N18–N62": 1.4, "Ga19–O229": 2.01}, "broken_bonds_angstrom": {"Ga1–N18": 3.78, "Ga13–N18": 4.0, "Ga17–N18": 3.82, "Ga19–N35": 3.69}, "largest_move_of_a_host_atom_angstrom": {"within 5 Å": 2.69, "beyond": 0.34}, "localised_orbitals": [{"eV": 1.55, "spin": "both", "filling": 0.0, "share_on_the_near_atoms": 0.83, "largest_shares": {"N18": 0.28, "N35": 0.26, "N50": 0.08, "N62": 0.08}}], "included_correction_for_periodic_images_eV": 0.84, "near_atoms_angstrom": {"N18": [0.02, 0.16, 0.74], "N35": [0.02, 1.41, 0.49], "N62": [-1.18, -0.51, 0.98], "N50": [1.23, -0.5, 0.98], "Ga42": [-3.06, 0.06, 0.05], "Ga1": [1.48, -0.09, -2.74], "Ga49": [1.5, -2.59, 0.94], "Ga61": [-1.46, -2.63, 0.94], "Ga34": [3.16, 0.1, 0.05], "Ga63": [-1.63, 2.56, 1.03], "Ga17": [0.01, -2.5, -2.01], "N39": [0.03, -3.23, -0.13], "Ga51": [1.68, 2.58, 1.05], "Ga13": [-1.54, -0.18, -2.93], "Ga74": [-1.55, 0.06, 2.99], "Ga65": [1.59, 0.07, 2.99], "N30": [-3.01, -0.66, -1.7], "N23": [3.11, -0.56, -1.72], "N2": [1.62, 1.9, -2.9], "N14": [-1.65, 1.76, -3.13], "Ga19": [-0.02, 2.9, -2.89], "N4": [1.7, -3.1, -2.84], "N16": [-1.66, -3.28, -2.79], "O223": [1.75, -0.85, -4.36], "O248": [-1.62, -1.21, -4.43], "N20": [0.06, 4.56, -1.9], "O229": [-1.12, 3.94, -4.21]}}, "change of HSE06's formation energy in a cell of twice the area, eV": 0.01, "higher_forms_without_the_electronic_search": {"HSE06": [{"eV_higher": 0.58, "net_spin_moment_mu_B": 0, "new_bonds_angstrom": {"N18–N35": 1.12, "Ga19–O229": 1.99}, "broken_bonds_angstrom": {"Ga1–N18": 3.15, "Ga13–N18": 3.28, "Ga17–N18": 3.28, "Ga19–N35": 3.73, "N35–Ga51": 4.65, "N35–Ga63": 4.6}}], "r²SCAN": [{"eV_higher": 0.28, "net_spin_moment_mu_B": 0, "new_bonds_angstrom": {"Ga17–N35": 2.25, "N18–N35": 1.15, "Ga19–O229": 2.0}, "broken_bonds_angstrom": {"Ga1–N18": 3.03, "Ga13–N18": 3.24, "Ga17–N18": 3.15, "Ga19–N35": 3.75, "N35–Ga51": 4.65, "N35–Ga63": 4.61}}, {"eV_higher": 0.58, "net_spin_moment_mu_B": 0, "new_bonds_angstrom": {"N18–N35": 1.14, "Ga19–O229": 2.0}, "broken_bonds_angstrom": {"Ga1–N18": 3.5, "Ga13–N18": 3.73, "Ga17–N18": 3.98, "Ga19–N35": 3.2}}, {"eV_higher": 0.62, "net_spin_moment_mu_B": 0, "new_bonds_angstrom": {"N18–N50": 1.4, "Ga34–Ga65": 2.85, "N35–N50": 1.31, "N50–N62": 1.39}, "broken_bonds_angstrom": {"Ga34–N50": 3.74, "N35–Ga51": 2.93, "Ga49–N50": 3.76, "N50–Ga65": 3.85}}, {"eV_higher": 2.88, "net_spin_moment_mu_B": 0}]}}, {"charge": "+2", "formation_energy_eV": {"HSE06": 6.07, "HISS": 6.25, "r²SCAN": 7.24}, "in_HSE06": {"net_spin_moment_mu_B": 1, "atoms": [{"atom": "N18", "bonds_angstrom": {"N35": 1.35, "N50": 1.464, "N62": 1.47}, "bond_angles_degrees": [117.6, 117.6, 118.0], "iao_charge": 0.23, "iao_charge_in_the_clean_stack": -0.88}, {"atom": "N62", "bonds_angstrom": {"N18": 1.47, "Ga74": 2.028, "Ga61": 2.094, "Ga42": 2.099}, "bond_angles_degrees": [98.4, 102.9, 106.5, 106.9, 119.1, 121.2], "iao_charge": -0.55, "iao_charge_in_the_clean_stack": -0.86}, {"atom": "N50", "bonds_angstrom": {"N18": 1.464, "Ga65": 2.026, "Ga49": 2.073, "Ga34": 2.134}, "bond_angles_degrees": [99.3, 102.7, 106.1, 106.6, 119.7, 120.5], "iao_charge": -0.55, "iao_charge_in_the_clean_stack": -0.86}, {"atom": "N35", "bonds_angstrom": {"N18": 1.35, "Ga63": 2.012, "Ga51": 2.025}, "bond_angles_degrees": [104.0, 118.8, 119.0], "iao_charge": -0.51, "iao_charge_in_the_clean_stack": -0.85}, {"atom": "Ga1", "bonds_angstrom": {"O223": 1.82, "N23": 1.967, "N2": 1.996}, "bond_angles_degrees": [103.2, 103.8, 109.6], "iao_charge": 0.77, "iao_charge_in_the_clean_stack": 0.98}, {"atom": "Ga13", "bonds_angstrom": {"O248": 1.832, "N14": 1.96, "N30": 1.969}, "bond_angles_degrees": [104.9, 109.5, 117.1], "iao_charge": 0.8, "iao_charge_in_the_clean_stack": 0.96}, {"atom": "Ga17", "bonds_angstrom": {"N4": 1.977, "N39": 2.0, "N16": 2.013}, "bond_angles_degrees": [103.6, 106.3, 114.9], "iao_charge": 0.67, "iao_charge_in_the_clean_stack": 0.88}, {"atom": "Ga19", "bonds_angstrom": {"N2": 1.92, "N20": 1.927, "N14": 1.991, "O229": 2.049}, "bond_angles_degrees": [76.1, 84.1, 113.8, 115.0, 127.5, 133.6], "iao_charge": 0.98, "iao_charge_in_the_clean_stack": 0.89}], "distances_across_the_defect_angstrom": {"N18–N35": 1.35, "N18–N50": 1.46, "N18–N62": 1.47, "N50–N35": 2.41, "N62–N35": 2.42, "N62–N50": 2.51}, "new_bonds_angstrom": {"N18–N35": 1.35, "N18–N50": 1.46, "N18–N62": 1.47, "Ga19–O229": 2.05}, "broken_bonds_angstrom": {"Ga1–N18": 3.63, "Ga13–N18": 3.83, "Ga17–N18": 3.69, "Ga19–N35": 3.5}, "largest_move_of_a_host_atom_angstrom": {"within 5 Å": 2.54, "beyond": 0.36}, "hirshfeld_spins": {"N18": 0.38, "N35": 0.3, "N50": 0.06, "N62": 0.06}, "hyperfine_couplings_MHz": [{"atom": "N18", "isotope": "N-14", "isotropic": 80.6, "principal_values": [54.0, 54.4, 133.4]}, {"atom": "N35", "isotope": "N-14", "isotropic": 31.4, "principal_values": [14.3, 15.1, 64.9]}, {"atom": "Ga51", "isotope": "Ga-69", "isotropic": 3.0, "principal_values": [-2.4, -2.1, 13.4]}, {"atom": "N50", "isotope": "N-14", "isotropic": 5.6, "principal_values": [1.6, 2.4, 12.6]}], "localised_orbitals": [{"eV": -0.63, "spin": "up", "filling": 1.0, "share_on_the_near_atoms": 0.51, "largest_shares": {"Ga1": 0.14, "Ga17": 0.14, "Ga13": 0.12, "O248": 0.06}}, {"eV": -0.61, "spin": "down", "filling": 1.0, "share_on_the_near_atoms": 0.52, "largest_shares": {"Ga1": 0.14, "Ga17": 0.14, "Ga13": 0.12, "O248": 0.06}}, {"eV": 0.24, "spin": "up", "filling": 1.0, "share_on_the_near_atoms": 0.78, "largest_shares": {"N18": 0.26, "N35": 0.24, "N50": 0.09, "N62": 0.09}}, {"eV": 2.55, "spin": "down", "filling": 0.0, "share_on_the_near_atoms": 0.8, "largest_shares": {"N18": 0.31, "N35": 0.24, "N50": 0.06, "N62": 0.06}}], "included_correction_for_periodic_images_eV": 0.41, "near_atoms_angstrom": {"N18": [0.02, 0.13, 0.59], "N35": [0.02, 1.46, 0.4], "N62": [-1.23, -0.51, 1.01], "N50": [1.28, -0.5, 1.01], "Ga42": [-3.02, 0.04, 0.07], "Ga1": [1.48, -0.09, -2.73], "Ga49": [1.51, -2.56, 0.94], "Ga34": [3.11, 0.08, 0.07], "Ga61": [-1.46, -2.59, 0.94], "Ga63": [-1.57, 2.53, 1.01], "Ga51": [1.61, 2.55, 1.03], "Ga17": [0.01, -2.5, -2.0], "N39": [0.03, -3.21, -0.13], "Ga13": [-1.53, -0.2, -2.9], "Ga74": [-1.54, 0.05, 2.94], "Ga65": [1.57, 0.06, 2.93], "N30": [-3.02, -0.67, -1.7], "N23": [3.1, -0.57, -1.72], "N2": [1.62, 1.9, -2.89], "N14": [-1.65, 1.75, -3.11], "Ga19": [-0.04, 2.87, -2.81], "N4": [1.69, -3.11, -2.84], "N16": [-1.67, -3.29, -2.79], "O223": [1.75, -0.85, -4.36], "O248": [-1.63, -1.21, -4.43], "N20": [0.06, 4.56, -1.88], "O229": [-1.12, 3.93, -4.19]}}, "change of HSE06's formation energy in a cell of twice the area, eV": -0.08, "higher_forms_without_the_electronic_search": {"HSE06": [{"eV_higher": 0.03, "net_spin_moment_mu_B": 1, "new_bonds_angstrom": {"N18–N35": 1.25, "N18–N50": 1.39, "Ga19–O229": 2.02}, "broken_bonds_angstrom": {"Ga1–N18": 3.48, "Ga13–N18": 3.91, "Ga17–N18": 3.71, "Ga19–N35": 3.6}}], "r²SCAN": [{"eV_higher": 0.1, "net_spin_moment_mu_B": 1, "new_bonds_angstrom": {"N18–N35": 1.26, "N18–N62": 1.41, "Ga19–O229": 2.04}, "broken_bonds_angstrom": {"Ga1–N18": 3.65, "Ga13–N18": 3.65, "Ga17–N18": 3.67, "Ga19–N35": 3.58}}, {"eV_higher": 0.14, "net_spin_moment_mu_B": 1, "new_bonds_angstrom": {"N18–N35": 1.36, "N18–N50": 1.49, "N18–N62": 1.49, "Ga19–O229": 2.06}, "broken_bonds_angstrom": {"Ga1–N18": 3.6, "Ga13–N18": 3.8, "Ga17–N18": 3.66, "Ga19–N35": 3.47}}, {"eV_higher": 0.26, "net_spin_moment_mu_B": 1, "new_bonds_angstrom": {"N18–N62": 1.44, "N35–N62": 1.45, "Ga42–Ga74": 2.81, "N50–N62": 1.45}, "broken_bonds_angstrom": {"Ga42–N62": 3.49, "Ga61–N62": 3.65, "N62–Ga74": 3.65}}, {"eV_higher": 0.46, "net_spin_moment_mu_B": 1, "new_bonds_angstrom": {"Ga1–N35": 2.06, "Ga17–N35": 2.13, "N18–N35": 1.23, "Ga19–O229": 2.03}, "broken_bonds_angstrom": {"Ga1–N18": 2.73, "Ga13–N18": 2.98, "Ga17–N18": 3.01, "Ga19–N35": 3.62, "N35–Ga51": 4.67, "N35–Ga63": 4.75}}, {"eV_higher": 0.69, "net_spin_moment_mu_B": 1, "new_bonds_angstrom": {"N50–N62": 1.24}, "broken_bonds_angstrom": {"Ga34–N50": 3.37, "Ga42–N62": 3.24}}, {"eV_higher": 0.84, "net_spin_moment_mu_B": 1, "new_bonds_angstrom": {"N18–N35": 1.17, "Ga19–O229": 2.03}, "broken_bonds_angstrom": {"Ga1–N18": 3.04, "Ga13–N18": 3.4, "Ga17–N18": 4.24, "Ga19–N35": 3.11}}, {"eV_higher": 0.9, "net_spin_moment_mu_B": 1, "new_bonds_angstrom": {"N18–N35": 1.17, "Ga19–O229": 2.15}, "broken_bonds_angstrom": {"Ga1–N18": 2.4, "Ga13–N18": 3.28, "Ga17–N18": 3.69, "N35–Ga51": 2.94, "N35–Ga63": 2.58}}]}}, {"charge": "+1", "formation_energy_eV": {"HSE06": 7.11, "HISS": 6.72, "r²SCAN": 7.37}, "in_HSE06": {"net_spin_moment_mu_B": 0, "atoms": [{"atom": "N18", "bonds_angstrom": {"Ga17": 1.942, "Ga1": 1.942, "Ga13": 1.945}, "bond_angles_degrees": [111.4, 113.2, 120.6], "iao_charge": -0.6, "iao_charge_in_the_clean_stack": -0.88}, {"atom": "N62", "bonds_angstrom": {"Ga42": 1.923, "Ga74": 1.929, "Ga61": 1.947}, "bond_angles_degrees": [114.8, 114.9, 117.4], "iao_charge": -0.58, "iao_charge_in_the_clean_stack": -0.86}, {"atom": "N50", "bonds_angstrom": {"Ga65": 1.934, "Ga34": 1.936, "Ga49": 1.948}, "bond_angles_degrees": [115.1, 115.3, 115.7], "iao_charge": -0.58, "iao_charge_in_the_clean_stack": -0.86}, {"atom": "N35", "bonds_angstrom": {"Ga63": 1.959, "Ga51": 1.975, "Ga19": 1.986}, "bond_angles_degrees": [110.1, 118.5, 119.8], "iao_charge": -0.58, "iao_charge_in_the_clean_stack": -0.85}], "distances_across_the_defect_angstrom": {"N62–N50": 3.54, "N18–N35": 3.57, "N50–N35": 3.63, "N62–N35": 3.66, "N18–N50": 3.7, "N18–N62": 3.72}, "largest_move_of_a_host_atom_angstrom": {"within 5 Å": 0.32, "beyond": 0.05}, "hirshfeld_spins": {"N18": 0.79, "N35": -0.76, "N50": 0.76, "N62": -0.76}, "localised_orbitals": [{"eV": 1.25, "spin": "up", "filling": 0.0, "share_on_the_near_atoms": 0.81, "largest_shares": {"N62": 0.36, "N35": 0.33}}, {"eV": 1.36, "spin": "down", "filling": 0.0, "share_on_the_near_atoms": 0.83, "largest_shares": {"N50": 0.52, "N18": 0.19}}, {"eV": 1.71, "spin": "up", "filling": 0.0, "share_on_the_near_atoms": 0.82, "largest_shares": {"N35": 0.38, "N62": 0.35}}], "included_correction_for_periodic_images_eV": 0.1, "near_atoms_angstrom": {"N50": [1.79, -0.7, 1.1], "N62": [-1.76, -0.73, 1.14], "N35": [0.0, 2.23, -0.11], "N18": [0.0, -0.71, -2.14], "Ga42": [-3.17, 0.02, 0.07], "Ga63": [-1.6, 2.61, 0.95], "N39": [0.02, -3.21, -0.05], "Ga49": [1.57, -2.63, 0.96], "Ga51": [1.62, 2.62, 0.95], "Ga61": [-1.55, -2.66, 0.97], "Ga34": [3.23, 0.06, 0.06], "Ga1": [1.69, 0.0, -2.77], "Ga17": [0.01, -2.64, -1.95], "Ga65": [1.59, 0.04, 2.88], "Ga74": [-1.57, 0.03, 2.9], "Ga19": [-0.03, 2.62, -2.05], "Ga13": [-1.68, -0.08, -2.89]}}, "change of HSE06's formation energy in a cell of twice the area, eV": -0.01, "higher_forms_without_the_electronic_search": {"HSE06": [{"eV_higher": 0.05, "net_spin_moment_mu_B": 4}], "r²SCAN": [{"eV_higher": 0.06, "net_spin_moment_mu_B": 4}, {"eV_higher": 0.36, "net_spin_moment_mu_B": 0, "new_bonds_angstrom": {"N18–N62": 1.16}, "broken_bonds_angstrom": {"Ga13–N18": 2.45, "Ga17–N18": 2.44, "Ga42–N62": 3.04, "Ga61–N62": 3.23, "N62–Ga74": 3.65}}, {"eV_higher": 0.45, "net_spin_moment_mu_B": 0, "new_bonds_angstrom": {"N18–N62": 1.52, "N35–N62": 1.62, "Ga42–Ga74": 2.77, "N50–N62": 1.57}, "broken_bonds_angstrom": {"Ga42–N62": 3.24, "Ga61–N62": 3.4, "N62–Ga74": 3.41}}, {"eV_higher": 0.53, "net_spin_moment_mu_B": 0, "new_bonds_angstrom": {"N18–N35": 1.27, "N18–N50": 1.53, "Ga19–O229": 2.06}, "broken_bonds_angstrom": {"Ga1–N18": 3.16, "Ga13–N18": 3.65, "Ga17–N18": 3.54, "Ga19–N35": 3.43}}, {"eV_higher": 0.59, "net_spin_moment_mu_B": 0, "new_bonds_angstrom": {"N18–N50": 1.53, "Ga34–Ga65": 2.84, "N35–N50": 1.6, "N50–N62": 1.57}, "broken_bonds_angstrom": {"Ga34–N50": 3.33, "Ga49–N50": 3.37, "N50–Ga65": 3.38}}, {"eV_higher": 0.68, "net_spin_moment_mu_B": 0, "new_bonds_angstrom": {"N18–N35": 1.62, "N18–N50": 1.54, "N18–N62": 1.55}, "broken_bonds_angstrom": {"Ga1–N18": 3.34, "Ga13–N18": 3.48, "Ga17–N18": 3.42}}, {"eV_higher": 0.91, "net_spin_moment_mu_B": 0, "new_bonds_angstrom": {"N50–N62": 1.24}, "broken_bonds_angstrom": {"Ga34–N50": 3.37, "Ga42–N62": 3.25}}, {"eV_higher": 1.52, "net_spin_moment_mu_B": 0, "new_bonds_angstrom": {"N18–N35": 1.24, "Ga19–O229": 2.04}, "broken_bonds_angstrom": {"Ga13–N18": 3.05, "Ga17–N18": 4.01, "Ga19–N35": 3.01}}, {"eV_higher": 2.16, "net_spin_moment_mu_B": 0, "new_bonds_angstrom": {"N18–O248": 1.63}}, {"eV_higher": 2.27, "net_spin_moment_mu_B": 0, "new_bonds_angstrom": {"N18–Ga19": 2.11, "N20–N35": 1.64}, "broken_bonds_angstrom": {"Ga19–N20": 2.72}}, {"eV_higher": 2.28, "net_spin_moment_mu_B": 2, "new_bonds_angstrom": {"N18–N62": 1.45, "N35–N62": 1.44, "Ga42–Ga74": 2.59, "N50–N62": 1.45}, "broken_bonds_angstrom": {"Ga42–N62": 3.46, "Ga61–N62": 3.6, "N62–Ga74": 3.62}}]}}, {"charge": "0", "formation_energy_eV": {"HSE06": 7.86, "HISS": 8.17, "r²SCAN": 7.45}, "in_HSE06": {"net_spin_moment_mu_B": 3, "atoms": [{"atom": "N18", "bonds_angstrom": {"Ga1": 1.928, "Ga17": 1.931, "Ga13": 1.932}, "bond_angles_degrees": [111.4, 112.9, 120.2], "iao_charge": -0.63, "iao_charge_in_the_clean_stack": -0.88}, {"atom": "N62", "bonds_angstrom": {"Ga42": 1.898, "Ga74": 1.899, "Ga61": 1.917}, "bond_angles_degrees": [113.1, 113.2, 115.7], "iao_charge": -0.7, "iao_charge_in_the_clean_stack": -0.86}, {"atom": "N50", "bonds_angstrom": {"Ga65": 1.906, "Ga34": 1.912, "Ga49": 1.919}, "bond_angles_degrees": [113.5, 113.9, 114.3], "iao_charge": -0.69, "iao_charge_in_the_clean_stack": -0.86}, {"atom": "N35", "bonds_angstrom": {"Ga63": 1.933, "Ga51": 1.949, "Ga19": 1.958}, "bond_angles_degrees": [110.0, 117.7, 118.6], "iao_charge": -0.65, "iao_charge_in_the_clean_stack": -0.85}], "distances_across_the_defect_angstrom": {"N62–N50": 3.39, "N18–N35": 3.52, "N50–N35": 3.52, "N62–N35": 3.52, "N18–N50": 3.61, "N18–N62": 3.61}, "largest_move_of_a_host_atom_angstrom": {"within 5 Å": 0.28, "beyond": 0.03}, "hirshfeld_spins": {"N18": 0.73, "N35": 0.64, "N50": 0.55, "N62": 0.52}, "hyperfine_couplings_MHz": [{"atom": "N18", "isotope": "N-14", "isotropic": 12.7, "principal_values": [0.1, 0.2, 37.9]}, {"atom": "N35", "isotope": "N-14", "isotropic": 12.5, "principal_values": [1.4, 1.4, 34.7]}, {"atom": "N50", "isotope": "N-14", "isotropic": 13.1, "principal_values": [3.3, 3.4, 32.5]}, {"atom": "N62", "isotope": "N-14", "isotropic": 12.9, "principal_values": [3.7, 3.8, 31.2]}], "localised_orbitals": [{"eV": 0.55, "spin": "down", "filling": 1.0, "share_on_the_near_atoms": 0.78, "largest_shares": {"N62": 0.24, "N50": 0.22, "N35": 0.14, "N18": 0.08}}, {"eV": 1.79, "spin": "down", "filling": 0.0, "share_on_the_near_atoms": 0.83, "largest_shares": {"N62": 0.38, "N50": 0.22, "N35": 0.1}}, {"eV": 1.9, "spin": "down", "filling": 0.0, "share_on_the_near_atoms": 0.82, "largest_shares": {"N35": 0.37, "N50": 0.26, "N62": 0.07}}, {"eV": 2.21, "spin": "down", "filling": 0.0, "share_on_the_near_atoms": 0.85, "largest_shares": {"N18": 0.63, "N35": 0.1}}], "included_correction_for_periodic_images_eV": 0.0, "near_atoms_angstrom": {"N62": [-1.67, -0.7, 1.09], "N50": [1.72, -0.68, 1.06], "N35": [0.0, 2.17, -0.09], "N18": [0.0, -0.71, -2.11], "Ga42": [-3.12, 0.01, 0.09], "Ga49": [1.56, -2.59, 0.95], "Ga63": [-1.58, 2.58, 0.95], "Ga61": [-1.53, -2.61, 0.96], "Ga51": [1.6, 2.59, 0.94], "Ga34": [3.19, 0.04, 0.08], "Ga1": [1.68, -0.01, -2.75], "N39": [0.02, -3.24, -0.05], "Ga65": [1.57, 0.02, 2.83], "Ga74": [-1.56, 0.01, 2.85], "Ga17": [0.01, -2.63, -1.92], "Ga19": [-0.03, 2.59, -2.0], "Ga13": [-1.67, -0.09, -2.86]}}, "change of HSE06's formation energy in a cell of twice the area, eV": -0.01, "higher_forms_without_the_electronic_search": {"HSE06": [{"eV_higher": 0.02, "net_spin_moment_mu_B": 1}], "r²SCAN": [{"eV_higher": 0.09, "net_spin_moment_mu_B": 1}]}}, {"charge": "−1", "formation_energy_eV": {"HSE06": 9.39, "HISS": 10.01, "r²SCAN": 8.52}, "in_HSE06": {"net_spin_moment_mu_B": 2, "atoms": [{"atom": "N18", "bonds_angstrom": {"Ga1": 1.857, "Ga13": 1.865, "Ga17": 1.87}, "bond_angles_degrees": [107.4, 109.7, 117.1], "iao_charge": -0.93, "iao_charge_in_the_clean_stack": -0.88}, {"atom": "N62", "bonds_angstrom": {"Ga74": 1.844, "Ga42": 1.857, "Ga61": 1.871}, "bond_angles_degrees": [110.6, 112.7, 115.0], "iao_charge": -0.9, "iao_charge_in_the_clean_stack": -0.86}, {"atom": "N50", "bonds_angstrom": {"Ga65": 1.914, "Ga34": 1.925, "Ga49": 1.935}, "bond_angles_degrees": [115.5, 116.2, 116.3], "iao_charge": -0.58, "iao_charge_in_the_clean_stack": -0.86}, {"atom": "N35", "bonds_angstrom": {"Ga63": 1.941, "Ga51": 1.951, "Ga19": 1.968}, "bond_angles_degrees": [110.9, 119.0, 119.5], "iao_charge": -0.58, "iao_charge_in_the_clean_stack": -0.85}], "distances_across_the_defect_angstrom": {"N62–N50": 3.42, "N18–N35": 3.43, "N18–N62": 3.5, "N62–N35": 3.53, "N18–N50": 3.57, "N50–N35": 3.63}, "largest_move_of_a_host_atom_angstrom": {"within 5 Å": 0.27, "beyond": 0.08}, "hirshfeld_spins": {"N35": 0.75, "N50": 0.74}, "hyperfine_couplings_MHz": [{"atom": "N35", "isotope": "N-14", "isotropic": 18.9, "principal_values": [-0.7, -0.4, 57.7]}, {"atom": "N50", "isotope": "N-14", "isotropic": 19.0, "principal_values": [-0.3, -0.1, 57.5]}, {"atom": "N18", "isotope": "N-14", "isotropic": 4.5, "principal_values": [2.8, 3.0, 7.7]}, {"atom": "N62", "isotope": "N-14", "isotropic": 4.2, "principal_values": [2.4, 2.6, 7.6]}], "localised_orbitals": [{"eV": 0.58, "spin": "up", "filling": 1.0, "share_on_the_near_atoms": 0.75, "largest_shares": {"N62": 0.33, "N18": 0.28}}, {"eV": 0.59, "spin": "down", "filling": 1.0, "share_on_the_near_atoms": 0.77, "largest_shares": {"N62": 0.31, "N18": 0.26, "N50": 0.05}}, {"eV": 0.94, "spin": "up", "filling": 1.0, "share_on_the_near_atoms": 0.8, "largest_shares": {"N18": 0.4, "N62": 0.28}}, {"eV": 1.2, "spin": "down", "filling": 1.0, "share_on_the_near_atoms": 0.81, "largest_shares": {"N18": 0.4, "N62": 0.3}}, {"eV": 2.39, "spin": "down", "filling": 0.0, "share_on_the_near_atoms": 0.82, "largest_shares": {"N50": 0.41, "N35": 0.22}}, {"eV": 2.68, "spin": "down", "filling": 0.0, "share_on_the_near_atoms": 0.82, "largest_shares": {"N35": 0.46, "N50": 0.27}}], "included_correction_for_periodic_images_eV": 0.11, "near_atoms_angstrom": {"N62": [-1.63, -0.68, 1.1], "N18": [0.02, -0.65, -1.99], "N35": [0.0, 2.21, -0.09], "N50": [1.79, -0.71, 1.1], "Ga42": [-3.07, -0.03, 0.11], "Ga61": [-1.54, -2.55, 0.96], "Ga17": [0.01, -2.51, -1.92], "Ga63": [-1.6, 2.57, 0.95], "Ga1": [1.6, -0.05, -2.75], "Ga49": [1.55, -2.62, 0.94], "Ga51": [1.61, 2.61, 0.94], "Ga34": [3.21, 0.04, 0.04], "Ga13": [-1.57, -0.12, -2.82], "Ga74": [-1.59, -0.02, 2.81], "N39": [0.01, -3.24, -0.05], "Ga65": [1.56, 0.02, 2.86], "Ga19": [-0.02, 2.58, -2.03]}}, "change of HSE06's formation energy in a cell of twice the area, eV": 0.0, "higher_forms_without_the_electronic_search": {"r²SCAN": [{"eV_higher": 0.65, "net_spin_moment_mu_B": 0}, {"eV_higher": 1.43, "net_spin_moment_mu_B": 0, "new_bonds_angstrom": {"N18–Ga19": 2.15}, "broken_bonds_angstrom": {"Ga19–N20": 3.1}}, {"eV_higher": 1.84, "net_spin_moment_mu_B": 0, "new_bonds_angstrom": {"N18–Ga19": 2.07, "N20–N35": 1.66}, "broken_bonds_angstrom": {"Ga19–N20": 2.76}}, {"eV_higher": 2.12, "net_spin_moment_mu_B": 0, "new_bonds_angstrom": {"N18–O248": 1.62}}, {"eV_higher": 2.39, "net_spin_moment_mu_B": 0, "new_bonds_angstrom": {"N18–N35": 1.67}, "broken_bonds_angstrom": {"Ga17–N18": 3.25}}]}}, {"charge": "−2", "formation_energy_eV": {"HSE06": 11.3, "HISS": 12.32, "r²SCAN": 9.99}, "in_HSE06": {"net_spin_moment_mu_B": 1, "atoms": [{"atom": "N18", "bonds_angstrom": {"Ga1": 1.924, "Ga13": 1.926, "Ga17": 1.933}, "bond_angles_degrees": [113.3, 114.5, 121.2], "iao_charge": -0.58, "iao_charge_in_the_clean_stack": -0.88}, {"atom": "N62", "bonds_angstrom": {"Ga42": 1.836, "Ga74": 1.839, "Ga61": 1.854}, "bond_angles_degrees": [112.7, 114.0, 115.7], "iao_charge": -0.92, "iao_charge_in_the_clean_stack": -0.86}, {"atom": "N50", "bonds_angstrom": {"Ga65": 1.845, "Ga34": 1.845, "Ga49": 1.855}, "bond_angles_degrees": [112.6, 113.7, 114.5], "iao_charge": -0.91, "iao_charge_in_the_clean_stack": -0.86}, {"atom": "N35", "bonds_angstrom": {"Ga19": 1.864, "Ga63": 1.864, "Ga51": 1.878}, "bond_angles_degrees": [109.4, 117.1, 117.1], "iao_charge": -0.91, "iao_charge_in_the_clean_stack": -0.85}], "distances_across_the_defect_angstrom": {"N62–N50": 3.4, "N50–N35": 3.49, "N62–N35": 3.51, "N18–N35": 3.51, "N18–N50": 3.62, "N18–N62": 3.64}, "largest_move_of_a_host_atom_angstrom": {"within 5 Å": 0.32, "beyond": 0.06}, "hirshfeld_spins": {"N18": 0.78}, "hyperfine_couplings_MHz": [{"atom": "N18", "isotope": "N-14", "isotropic": 39.1, "principal_values": [-1.4, -1.2, 120.0]}, {"atom": "Ga17", "isotope": "Ga-69", "isotropic": -96.0, "principal_values": [-101.8, -97.6, -88.5]}, {"atom": "Ga1", "isotope": "Ga-69", "isotropic": -96.3, "principal_values": [-100.3, -97.4, -91.2]}, {"atom": "Ga13", "isotope": "Ga-69", "isotropic": -94.9, "principal_values": [-98.8, -95.8, -89.9]}], "localised_orbitals": [{"eV": 1.54, "spin": "up", "filling": 1.0, "share_on_the_near_atoms": 0.78, "largest_shares": {"N35": 0.39, "N62": 0.18, "N50": 0.11}}, {"eV": 1.6, "spin": "down", "filling": 1.0, "share_on_the_near_atoms": 0.79, "largest_shares": {"N35": 0.39, "N62": 0.19, "N50": 0.11}}, {"eV": 1.69, "spin": "up", "filling": 1.0, "share_on_the_near_atoms": 0.78, "largest_shares": {"N50": 0.35, "N62": 0.29}}, {"eV": 1.73, "spin": "down", "filling": 1.0, "share_on_the_near_atoms": 0.78, "largest_shares": {"N50": 0.35, "N62": 0.28, "N35": 0.05}}, {"eV": 3.16, "spin": "down", "filling": 0.0, "share_on_the_near_atoms": 0.86, "largest_shares": {"N18": 0.72}}], "included_correction_for_periodic_images_eV": 0.4, "near_atoms_angstrom": {"N50": [1.71, -0.69, 1.04], "N35": [-0.01, 2.12, -0.1], "N62": [-1.68, -0.73, 1.09], "N18": [0.0, -0.74, -2.15], "Ga42": [-3.08, -0.02, 0.13], "Ga63": [-1.52, 2.54, 0.9], "Ga51": [1.53, 2.54, 0.89], "Ga49": [1.57, -2.54, 0.95], "Ga61": [-1.54, -2.57, 0.97], "Ga34": [3.15, 0.01, 0.12], "Ga65": [1.57, -0.02, 2.75], "Ga74": [-1.56, -0.03, 2.78], "Ga1": [1.68, 0.0, -2.72], "Ga19": [-0.02, 2.6, -1.9], "Ga17": [0.01, -2.65, -1.88], "N39": [0.02, -3.26, -0.04], "Ga13": [-1.67, -0.07, -2.85]}}, "change of HSE06's formation energy in a cell of twice the area, eV": -0.07}, {"charge": "−3", "formation_energy_eV": {"HSE06": 13.84, "HISS": 15.4, "r²SCAN": 12.01}, "in_HSE06": {"net_spin_moment_mu_B": 0, "atoms": [{"atom": "N18", "bonds_angstrom": {"Ga13": 1.84, "Ga1": 1.842, "Ga17": 1.847}, "bond_angles_degrees": [110.9, 111.7, 118.7], "iao_charge": -0.94, "iao_charge_in_the_clean_stack": -0.88}, {"atom": "N62", "bonds_angstrom": {"Ga74": 1.824, "Ga42": 1.834, "Ga61": 1.85}, "bond_angles_degrees": [114.0, 114.4, 117.8], "iao_charge": -0.92, "iao_charge_in_the_clean_stack": -0.86}, {"atom": "N50", "bonds_angstrom": {"Ga65": 1.829, "Ga34": 1.843, "Ga49": 1.851}, "bond_angles_degrees": [114.2, 114.4, 115.8], "iao_charge": -0.92, "iao_charge_in_the_clean_stack": -0.86}, {"atom": "N35", "bonds_angstrom": {"Ga63": 1.849, "Ga51": 1.861, "Ga19": 1.866}, "bond_angles_degrees": [111.2, 117.7, 117.8], "iao_charge": -0.92, "iao_charge_in_the_clean_stack": -0.85}], "distances_across_the_defect_angstrom": {"N62–N50": 3.45, "N18–N35": 3.48, "N50–N35": 3.54, "N62–N35": 3.57, "N18–N50": 3.59, "N18–N62": 3.61}, "largest_move_of_a_host_atom_angstrom": {"within 5 Å": 0.23, "beyond": 0.08}, "localised_orbitals": [{"eV": 1.32, "spin": "both", "filling": 1.0, "share_on_the_near_atoms": 0.74, "largest_shares": {"N50": 0.17, "N62": 0.16, "N18": 0.15, "N35": 0.14}}, {"eV": 2.03, "spin": "both", "filling": 1.0, "share_on_the_near_atoms": 0.81, "largest_shares": {"N62": 0.24, "N18": 0.17, "N50": 0.16, "N35": 0.14}}, {"eV": 2.12, "spin": "both", "filling": 1.0, "share_on_the_near_atoms": 0.82, "largest_shares": {"N18": 0.38, "N35": 0.27}}, {"eV": 2.15, "spin": "both", "filling": 1.0, "share_on_the_near_atoms": 0.78, "largest_shares": {"N50": 0.33, "N62": 0.23, "N35": 0.11}}], "included_correction_for_periodic_images_eV": 0.91, "near_atoms_angstrom": {"N35": [-0.01, 2.15, -0.07], "N50": [1.73, -0.71, 1.08], "N18": [-0.01, -0.7, -2.06], "N62": [-1.71, -0.74, 1.12], "Ga42": [-3.07, -0.03, 0.11], "Ga63": [-1.53, 2.54, 0.91], "Ga51": [1.53, 2.55, 0.9], "Ga49": [1.55, -2.54, 0.94], "Ga34": [3.13, 0.0, 0.11], "Ga61": [-1.53, -2.58, 0.95], "Ga1": [1.58, -0.06, -2.72], "Ga17": [0.01, -2.54, -1.9], "Ga19": [-0.02, 2.56, -1.89], "Ga65": [1.58, -0.02, 2.77], "Ga74": [-1.56, -0.02, 2.79], "Ga13": [-1.58, -0.12, -2.83], "N39": [0.01, -3.27, -0.04]}}, "change of HSE06's formation energy in a cell of twice the area, eV": -0.09}], "to_add_to_HSE06's_formation_energies_eV": {"with Ga from GaN that is in equilibrium with the element N": -1.12}, "charges_tried_and_not_held": {"r²SCAN": {"+4": "the charge or a change of bonds went elsewhere in the stack"}}, "agreement_of_the_functionals": {"formation_energies_of_one_sign": "8 of 8"}, "run_times": ["r²SCAN relaxation in our DFT code, 57 runs (268 to 269 atoms): 61 to 2,168 s each on 16 vCPUs (AMD EPYC, Intel Xeon).", "search of the defect's forms with the learned potential PET-MAD, 2 runs (268 atoms): 292 to 333 s each on 16 vCPUs (Intel Xeon).", "r²SCAN single point with a search for lower states in our DFT code, 8 runs (268 to 269 atoms): 144 to 1,348 s each on 16 vCPUs (AMD EPYC, Intel Xeon).", "r²SCAN rough single points on the proposed forms in our DFT code, 6 runs (268 atoms): 137 to 270 s each on 16 vCPUs (AMD EPYC, AMD EPYC 9755, Intel Xeon 6975P-C).", "relaxations with a learned potential, and not DFT, 14 runs (268 atoms): 6 to 16 s each on one shared H100.", "r²SCAN relaxation in our DFT code, 10 runs (268 to 269 atoms): 12 to 76 s each on one H100.", "r²SCAN single point with a search for lower states in our DFT code, 2 runs (268 atoms): 16 to 17 s each on one H100.", "HSE06 relaxation in our DFT code (269 atoms): 459 s on 16 vCPUs (AMD EPYC).", "HSE06 single point with a search for lower states in our DFT code (269 atoms): 43 s on one H200.", "HSE06 relaxation in our DFT code, 21 runs (268 to 537 atoms): 15 to 237 s each on one H100.", "HSE06 single point with a search for lower states in our DFT code, 21 runs (268 atoms): 42 to 192 s each on one H100.", "HISS single point with a search for lower states in our DFT code, 8 runs (268 atoms): 59 to 155 s each on one H100.", "HISS single point with a search for lower states in our DFT code (269 atoms): 66 s on one H200.", "TASK single point with a search for lower states in our DFT code, 8 runs (268 atoms): 13 to 36 s each on one H100.", "TASK single point with a search for lower states in our DFT code (269 atoms): 142 s on 16 vCPUs (AMD EPYC).", "HSE06 relaxation in our DFT code (538 atoms): 42 s on one H200."]}